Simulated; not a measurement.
{"formula": "Ti2AgC", "space_group": "P6_3/mmc", "property": "optical response and colour of a metal", "method": {"name": "r²SCAN", "program": "dft", "known_error": "In our tests on 21 metals, its reflectance near 633 nm missed the measured one by 4 percentage points in the median, but by 19 to 28 in copper, TiN and AuAl₂, and in an earlier test by 38 in VN."}, "notes": ["The spectrum is that of independent particles, without local fields or spin–orbit coupling. The free electrons' damping isn't calculated, but taken as 0.1 eV. The transitions between bands are smeared by 0.1 eV, and their lifetimes, which would smooth peaks and dips, are left out.", "A reflectance is a flat surface's at normal incidence, and the colour is that of its mirror reflection in daylight. They and ε are means over polarisations. The film is free-standing and has that mean ε, and the sunlight is AM1.5G. The sphere is far smaller than the wavelength, and a value for a range is a mean over photon energy. The dip is the lowest clear local minimum from 390 to 750 nm, and its place is only rough.", "r²SCAN puts the filled d bands of Ag too high, so any transitions from them begin too low, in a true metal by some tenths of an eV. These are the figures of the magnetic order that is given, and can change much with that order. The plasma energy and colour can be far off if the moments are false.", "The lowest plasmon is taken as the first energy at which ε₁ rises through zero with an ε₂ under 2, or under 5 if that zero is sharp. The strongest peak of energy loss can lie far higher. Over 8 eV ε₁ often grazes zero, so the plasmon can be many eV wide, and another zero could have counted. Its energy hasn't been tested against measurement."], "caution": "The crystal's structure or ground state is in some doubt; see the notes after the results.", "structure": {"cell": {"a": 3.042, "c": 14.092}, "sites": [["Ti", "4f", "1/3", "2/3", 0.582], ["Ag", "2c", "1/3", "2/3", 0.25], ["C", "2a", 0, 0, 0]], "relaxed_in": "r²SCAN", "starting_structure": "a calculated one, made by putting other elements into a structure from the Materials Project or the Crystallography Open Database and relaxing it with the learned potential PET-OMat"}, "values": {"unscreened_plasma_energy_of_free_electrons_eV": 3.07, "least_unscreened_plasma_energy_over_polarisations_eV": 2.74, "polarisation_of_plasmon_and_onset": "across c", "lowest_plasmon_eV": 12.82, "interband_onset_eV": null, "reflectance_percent": {"450 nm": 41, "550 nm": 41, "633 nm": 49, "650 nm": 51}, "permittivity_at_633_nm": {"ε1": -1.8, "ε2": 12}, "dip_in_reflectance": {"wavelength_nm": 420, "reflectance_percent": 35}, "interband_ε2": {"0.5 eV": 45, "0.75 eV": 41, "1 eV": 54, "1.25 eV": 42, "1.5 eV": 21, "2 eV": 12, "3 eV": 9.4, "5 eV": 9.8}, "plasmonic_quality_−ε1/ε2_at_633_nm": 0.15, "colour_CIELAB": {"L*": 72, "a*": 2, "b*": 3, "C*": 3}, "sunlight_absorbed_by_an_opaque_piece_percent": 44, "daylight_through_a_10_nm_film_percent": 35, "width_of_hyperbolic_range_eV": 0.0, "absorption_of_a_small_sphere_in_water_um2_per_um3": {"400 to 700 nm": 19, "700 to 1350 nm": 5.3}, "mean_interband_ε2_from_800_to_2500_nm": 41}, "ground_state": {"method": "r²SCAN", "program": "dft", "energy_above_hull_meV_per_atom": 55, "magnetic_order": "ferromagnetic", "kind_of_order_is_decided_in_this_method": false}, "notes_on_the_results": {"notes": ["The free electrons' plasma energy is 3.07 eV (3.2 across c and 2.7 along c). The plasmon is given for light polarised across c, where the crystal conducts best. That polarisation's ε₁ first rises through zero at 0.50 eV, but with an ε₂ of 58 that is too damped to count as a plasmon. The lowest zero that is sharp, or has little loss, is the plasmon at 12.82 eV.", "Up to 8 eV, the mean ε₂ of the transitions between bands has local peaks of 57 at 1.0 eV, 13 at 3.5 eV and 12 at 4.4 eV. For light polarised across c, the ε₂ of the transitions between bands is already over 1 at 0.3 eV, the lowest energy that is looked at, so no onset is given. A clear window, in which it stays under 1 just above the plasmon, is looked for only where the plasmon lies under 5 eV.", "At 633 nm, depending on the polarisation, it reflects 50% across c and 47% along c, a contrast of 3 points.", "Between 0.5 and 5 eV, a small sphere of it in water absorbs with its most prominent peak at 3.99 eV, where its cross-section for each volume is 41 μm² per μm³ and ε is −1.2 + 7.6i for the polarisation that absorbs most. By 5 eV that cross-section has risen further, to 54. The sphere's plasmon needs ε₁ near −3.5 and a small ε₂.", "From 4.45 eV to 5.42 eV, ε₁ is negative for one polarisation and positive for another, and that is the widest of several such stretches. But to count as hyperbolic it has to be larger in size than ε₂ in both, and no such range is 0.05 eV wide. Within that stretch it comes nearest at 4.92 eV, where ε is −2.5 + 9.2i across c and 3.7 + 13i along c.", "The remaining notes are on the crystal's structure and ground state.", "The magnetic order is undecided, since a rougher run with opposed spins, which are slight within the atomic spheres, ended near or below parallel spins and wasn't followed up. DFT often gives a metal weak moments that the real one lacks, so this one's may not be real."]}, "run_times": {"this_property": ["r²SCAN single point with independent-particle optics (8 atoms, 1,024 k-points, 104 bands, k·p interpolation between the k-points, spin-polarised): 3.7 min on 4 vCPUs (Intel Xeon)."]}}